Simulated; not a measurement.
{"formula": "GdRu4B4", "space_group": "I4_1/acd", "property": "electric field gradients and quadrupole couplings", "method": {"name": "r²SCAN", "program": "dft", "known_error": "In our tests on 74 crystals, none a known magnet or with a U, 83 quadrupole couplings lay typically 10% from the measured ones, but small ones can be far off, and in four salts with nearly degenerate d orbitals Fe's Mössbauer splittings were mostly 1.6 to 3 times too large."}, "notes": ["The gradients are for atoms at rest. Vzz is the tensor's principal value of largest size. A coupling is the size of eQVzz/h, for the isotope's tabulated quadrupole moment Q (Stone, IAEA, INDC(NDS)-0833, 2021).", "Spin–orbit coupling is left out, which can move the gradients at and beside Gd. In our tests it moved some heavy elements' by next to nothing, and Bi's in Bi₂Se₃ by over half.", "The gradient at Gd is less sure than the known error says: in our tests on three metals, Gd's was 0.4 to 1.6 times the measured one.", "The gradients are those of the magnetic state, whose order, uneven filling of the orbitals or slight distortion can give a site a gradient or an asymmetry that the structure's symmetry forbids. Where it makes a site's atoms differ, the largest is given. An NQR line leaves out the hyperfine field of that order, which would split it.", "The remaining notes are on the crystal's structure and ground state.", "r²SCAN can choose the wrong magnetic order in a metal."], "caution": "Some of these results are doubtful; see the notes after them.", "values": {"sites": {"Gd": {"Vzz_1e21_V_per_m2": -5.87, "asymmetry": 0.29, "isotope": "155Gd", "quadrupole_coupling_size_MHz": 180, "highest_NQR_line_MHz": 91.4}, "Ru": {"Vzz_1e21_V_per_m2": -5.66, "asymmetry": 0.82, "isotope": "101Ru", "quadrupole_coupling_size_MHz": 63.0, "highest_NQR_line_MHz": 17.1}, "B": {"Vzz_1e21_V_per_m2": 0.41, "asymmetry": 0.79, "Vzz_axis": "at 64° to its shortest bond (to B)", "isotope": "11B", "quadrupole_coupling_size_MHz": 0.4, "highest_NQR_line_MHz": 0.22}}}, "structure": {"origin_choice": 2, "cell": {"a": 7.464, "c": 15.02}, "sites": [["Gd", "8b", 0, 0.25, 0.125], ["Ru", "32g", 0.1153, 0.1027, 0.4366], ["B", "32g", 0.1419, 0.0831, 0.2936]], "relaxed_in": "r²SCAN", "starting_structure": "a calculated one from the Open Quantum Materials Database"}, "ground_state": {"method": "r²SCAN", "program": "dft", "energy_above_hull_meV_per_atom": 0, "magnetic_order": "antiferromagnetic", "kind_of_order_is_decided_in_this_method": false}, "notes_on_the_results": {"notes": ["By Löwdin's projections, B's p orbital along the axis of Vzz holds 0.83 electrons, and the two across it 0.85 each on average. These counts move charge from anions to cations, so they compare only between sites with like neighbours, and to about 0.03 electron. In our tests an imbalance of under 0.2 electron followed the gradient poorly.", "At Gd and Ru, a coarser mesh of k-points may change the gradient by up to a quarter, or by 0.04 × 10²¹ V/m² where it is small.", "Where the asymmetry is near 1, Vzz's sign and axis say little.", "The remaining notes are on the crystal's structure and ground state.", "The magnetic order is undecided, since the lowest states are too close to rank with confidence."]}, "run_times": {"this_property": ["r²SCAN single point with electric field gradients, 2 runs (36 atoms, spin-polarised): 3.1 min (147 k-points) and 5.2 min (245 k-points) on 16 vCPUs (AMD EPYC).", "r²SCAN single point (36 atoms, 245 k-points, spin-polarised): 6.0 min on 16 vCPUs (AMD EPYC).", "Together these used 3.8 vCPU-hours."]}}